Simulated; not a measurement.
{"formula": "AgGaS2", "space_group": "I-42d", "property": "band gap", "method": {"name": "HSE06, without phonons or spin–orbit coupling, but for the values that name the coupling", "program": "dft", "known_error": "In our tests on 80 compounds of Cu or Ag, HSE06 missed the measured gap by 0.35 eV on average, and was usually too narrow."}, "values": {"band_gap_eV": 2.25, "gap_type": "direct", "valence_top_at": "Γ", "conduction_bottom_at": "Γ", "least_direct_gap_eV": 2.25, "band_gap_with_spin_orbit_eV": 2.24}, "measured": ["The measured band gap is 2.7 eV, at 77 K, by photoluminescence excitation, on a crystal, taken here to be of the form with space group I-42d (Tsuboi et al., Japanese Journal of Applied Physics, 1999).", "A measured gap includes the effects of vibrations and of spin–orbit coupling, which usually narrow it, and an optical one is lower again by the exciton's binding. Where the gap is indirect, a value that isn't said to be direct or indirect may be the lowest direct gap.", "Measured: band gap 2.55 eV (chalcopyrite).", "Measured: band gap 2.73 eV (direct).", "Measured: band gap 2.56 eV.", "Measured: band gap 2.64 eV (optical absorption edge)."], "structure": {"cell": {"a": 5.758, "c": 10.384}, "sites": [["Ag", "4a", 0, 0, 0], ["Ga", "4b", 0, 0, 0.5], ["S", "8d", 0.2894, 0.25, 0.125]], "relaxed_in": "r²SCAN", "starting_structure": "a measured one from the Crystallography Open Database"}, "ground_state": {"method": "r²SCAN", "program": "dft", "energy_above_hull_meV_per_atom": 0, "band_gap_eV": 1.57, "magnetic_order": "none"}, "notes_on_the_results": {"notes": ["The gap with spin–orbit coupling is HSE06's, less the 0.01 eV that the coupling takes from the gap in r²SCAN on this structure."]}, "run_times": {"this_property": ["HSE06 single point with band energies (8 atoms, 75 k-points, bands at 1 k-point): 47 s on 16 vCPUs (Intel Xeon).", "r²SCAN+SOC single point with band energies (8 atoms, 75 k-points, with a search for the band edges): 1.7 min on 16 vCPUs (Intel Xeon).", "Together these used 40 vCPU-minutes.", "Of these, the runs added for a study of the band edges with spin–orbit coupling used 27 vCPU-minutes."]}}